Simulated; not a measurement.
{"formula": "CaNiZnSi2", "space_group": "I-4m2", "property": "surface energy and work function", "of": {"face": "(1 1 2)", "termination": "Si, with CaNiZn at 0.59 Å beneath it as cut"}, "method": {"name": "r²SCAN on a slab", "program": "dft", "known_error": "In our r²SCAN tests, work functions were 0.2 eV too low on average and up to 0.7 (37 faces of 16 crystals), and five elements' mean surface energies within 21% of measurement; compounds' are untested."}, "notes": ["The slab has no spin, so any moment that Ni would take up at the face is left out.", "The surface stress is rough: in our test on one face of a metal, it went from 0.8 to 1.9 N/m with the mesh and the thickness.", "The cut breaks 12.2 Ca–Si (3.07 Å), 6.1 Ca–Ni (3.21 Å), 6.1 Ca–Zn (3.21 Å), 6.1 Ni–Si (2.40 Å), 6.1 Ni–Zn (2.83 Å) and 6.1 Zn–Si (2.40 Å) bonds per nm², for the two new faces together.", "The slab is bare and stoichiometric. A learned potential (PET-OMat) chose its cut and starting positions, from which r²SCAN relaxed it. A reconstruction may have been missed, and no other thickness was tried."], "values": {"surface_energy_J_per_m2": 1.22, "work_function_eV": 4.23, "tensile_surface_stress_averaged_over_directions_N_per_m": 0.4, "outer_atoms_move_out_from_slab_middle_A": {"Si": 0.03}}, "structure": {"cell": {"a": 4.008, "c": 10.046}, "sites": [["Ca", "2a", 0, 0, 0], ["Ni", "2c", 0, 0.5, 0.25], ["Zn", "2d", 0, 0.5, 0.75], ["Si", "4e", 0, 0, 0.3814]], "relaxed_in": "r²SCAN", "starting_structure": "a calculated one from the Open Quantum Materials Database", "slab": {"atoms": 30, "thickness_A": 14.8, "surface_cell": {"a": 5.67, "b": 5.77, "gamma": 90.0}}}, "ground_state": {"method": "r²SCAN", "program": "dft", "energy_above_hull_meV_per_atom": 31, "magnetic_order": "none"}, "run_times": {"this_property": ["The learned potential PET-OMat, first guess at the structure, which DFT may not use (5 atoms): 10 s on 4 vCPUs (AMD EPYC).", "The learned potential PET-OMat, screening and relaxations of candidate slabs, 3 runs (at most 112 atoms): from 36 s (1 face) to 3.4 min (13 faces) on 16 vCPUs (AMD EPYC), summing to 4.6 min.", "r²SCAN relaxation in a fixed cell, 7 runs (cell with vacuum): from 28 s (15 atoms, 81 k-points, 4 steps) to 2.0 min (40 atoms, 35 k-points, 5 steps) on 16 vCPUs (Intel Xeon), summing to 7.7 min.", "r²SCAN single point, 10 runs: from 36 s (15 atoms, 196 k-points, cell with vacuum) to 2.9 min (40 atoms, 70 k-points, cell with vacuum) on 16 vCPUs (Intel Xeon), summing to 12 min.", "r²SCAN single point, 3 runs (5 atoms): from 72 s (3,528 k-points) to 2.4 min (2,700 k-points) on 4 vCPUs (Intel Xeon), summing to 4.8 min.", "Together these used 6.8 vCPU-hours.", "These runs were for 7 cuts of its faces together."]}}